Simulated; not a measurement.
{"formula": "MgInGaS4", "space_group": "Imma", "property": "orbital make-up of the electronic states", "method": {"name": "r²SCAN, with Löwdin's projections of the states", "program": "our DFT code", "known_error": "In our tests on 61 crystals, our DFT code and VASP agreed within 0.05 eV on a centre and 1 point on a share nine times in ten, but another choice of orbitals often changes a share by 10 to 60% of itself, and typically moves a centre by 0.1 eV, or by 0.3 for an early metal's d and 0.7 for a metal's p."}, "notes": ["Our DFT code projects the states on free atoms' orbitals, made orthogonal by Löwdin's method, and our own script averages over energy, so counts and shares are approximate.", "A shell's centre is the mean energy of the middle 80% of its filled states, over all its element's atoms, and its marks are the means around their 10% and 90% points. Its count includes its share of the bonds, so a formally empty shell has one too.", "Energies are from the valence-band top, and states are counted down to −17 eV. A shell may have gaps between its marks, so its centre is a mean and needn't be a level. Weight in a distant band can pull a mark far out, and the centre too.", "The shares of the highest filled and the lowest empty state are means over any states that are degenerate with them. Those within 0.3 eV can differ, since a flatter band nearby can outweigh that state.", "The rest of the states lies in shells that aren't named, such as most elements' outer s, or in no orbital, as between the atoms. Most metals' empty p shells aren't projected on, so their neighbours' counts and shares take in part of that weight.", "These states are calculated without spin–orbit coupling, which would split In 5p.", "The remaining notes are on the crystal's structure and ground state.", "The gap in r²SCAN is typically 20 to 30% too narrow, by our tests."], "values": {"filled_shells": {"In 5s": {"electrons_per_atom": 0.9, "centre_eV": -6.04, "lower_mark_eV": -12.7, "upper_mark_eV": -3.4}, "In 5p": {"electrons_per_atom": 1.6, "centre_eV": null, "lower_mark_eV": null, "upper_mark_eV": -1.5}, "Ga 4s": {"electrons_per_atom": 1.0, "centre_eV": -7.43, "lower_mark_eV": -12.8, "upper_mark_eV": -4.2}, "Ga 4p": {"electrons_per_atom": 1.6, "centre_eV": null, "lower_mark_eV": null, "upper_mark_eV": -1.9}, "S 3p": {"electrons_per_atom": 4.9, "centre_eV": -2.06, "lower_mark_eV": -4.9, "upper_mark_eV": -0.4}}, "shares_within_0.3_eV_of_the_valence_band_top_percent": {"S 3p": 97, "the rest": 2}, "shares_within_0.3_eV_of_the_conduction_band_bottom_percent": {"Ga 4s": 26, "In 5s": 21, "S 3p": 19, "Ga 4p": 6, "In 5p": 1, "the rest": 28}, "shares_of_the_highest_filled_state_percent": {"S 3p": 98, "the rest": 2}, "shares_of_the_lowest_empty_state_percent": {"Ga 4s": 29, "In 5s": 22, "S 3p": 13, "Ga 4p": 5, "the rest": 32}}, "structure": {"cell": {"a": 7.375, "b": 7.459, "c": 10.457}, "sites": [["Mg", "4c", 0.25, 0.25, 0.25], ["In", "4a", 0, 0, 0], ["Ga", "4e", 0, 0.25, 0.6342], ["S", "8h", 0, 0.0101, 0.2484], ["S", "8i", 0.2492, 0.25, 0.0039]], "relaxed_in": "r²SCAN", "starting_structure": "a calculated one from the Alexandria database"}, "ground_state": {"method": "r²SCAN", "program": "our DFT code", "energy_above_hull_meV_per_atom": 36, "magnetic_order": "none"}, "notes_on_the_results": {"notes": ["Part of In 5p lies far down, among the s bands, which pull its lower mark down to −12.6 eV, and can pull its centre too, which comes out at −6.10 eV, so neither is given as a value.", "Part of Ga 4p lies far down, among the s bands, which pull its lower mark down to −12.3 eV, and can pull its centre too, which comes out at −5.87 eV, so neither is given as a value."]}, "run_times": {"this_property": ["Our DFT code, r²SCAN single point with density of states (14 atoms, 4×4×4 k-mesh, 9×9×9 k-mesh for the density of states): 21 s on 16 vCPUs (AMD EPYC)."]}}